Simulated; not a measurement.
{"formula": "CuInTe2", "space_group": "I-42d", "property": "second-order optical susceptibility", "method": {"name": "r²SCAN perturbation theory to third order, for the electrons at low frequency with the ions held, on the structure from r²SCAN+rVV10", "program": "The DFT code, with our own scripts for the figures over directions", "known_error": "The error of these figures isn't known, since our tests against measurement counted no such run."}, "notes": ["The response has local fields but no excitons, and keeps r²SCAN's own gap, which is about 0.5 eV on its k-mesh, though a mesh can miss the band edges.", "A direction in square brackets is a lattice vector's.", "If spin–orbit coupling, which this response leaves out, makes the real gap narrower than r²SCAN's is without it, the electrons' response is probably larger, and if it closes or inverts the gap these values don't hold.", "The remaining notes are on the crystal's structure and ground state.", "The ground state's two gaps alone don't show whether spin–orbit coupling has inverted the bands.", "r²SCAN+rVV10 puts Cu's and Ag's filled d levels too high, so such a compound's gap is typically 0.6 to 1.1 eV too narrow, and can close.", "With spin–orbit coupling a gap in r²SCAN+rVV10 is usually too narrow, unless the bands are inverted, so it needn't be nearer the real one than the gap without."], "caution": "Some of these results are doubtful; see the notes after them.", "values": {"powder_d_pm_per_V": null, "largest_d_with_pump_and_harmonic_polarised_alike_pm_per_V": null}, "structure": {"cell": {"a": 6.199, "c": 12.415}, "sites": [["Cu", "4a", 0, 0, 0], ["In", "4b", 0, 0, 0.5], ["Te", "8d", 0.2156, 0.25, 0.125]], "relaxed_in": "r²SCAN+rVV10", "starting_structure": "a measured one from the Crystallography Open Database"}, "ground_state": {"method": "r²SCAN+rVV10", "program": "dft", "energy_above_hull_meV_per_atom": 0, "magnetic_order": "none"}, "notes_on_the_results": {"notes": ["This run failed a check, so its figures are only in these notes, as calculated, and aren't given as values. In r²SCAN+rVV10 the least direct gap is only 0.46 eV, which is too small for us to rely on a response of third order. The program's own bound on the numerical error of its third-order response, in r²SCAN, stayed over a quarter of the largest entry on the meshes that were tried.", "d = χ⁽²⁾/2 in pm/V, with x, y and z along a, b and c: d₁₄ = +200, and symmetry gives the rest.", "Kurtz and Perry's root mean square over orientations, as for a powder, is 169 pm/V. With the pump and its harmonic polarised alike, d reaches 231 pm/V, along [221].", "The electrons' refractive index at low frequency is 3.447 for light polarised across c and 3.307 along it. Miller's ratio, the powder's d over the cube of the mean susceptibility of 10.6, is 0.144 pm/V.", "The k-points, the basis and the real-space grids leave an error of up to about 100% of the largest entry of χ⁽²⁾. That is the program's own bound, whose part from the k-points was 2 to 25 times the true error in our tests. Where copper's 3d shell is filled, it lies too high in r²SCAN, which tends to make the gap far too narrow, so the electrons' response may be several times too large."]}, "run_times": {"this_property": ["r²SCAN DFPT Raman tensors and χ⁽²⁾ with their ground state, 2 runs (8 atoms): 18 min (4×4×4 k-mesh, 288-point k-mesh for the field's response in a reduced basis) and 1.7 h (5×5×5 k-mesh, 640-point k-mesh for the field's response in a reduced basis) on 16 vCPUs."]}}